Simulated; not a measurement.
{"formula": "CaIr2O6", "space_group": "Pnma", "property": "surface energy and work function", "of": {"face": "(0 1 0)", "termination": "half a plane of CaO2, with O at 1.34 Å beneath it as cut"}, "method": {"name": "r²SCAN on a slab", "program": "our DFT code", "known_error": "In our r²SCAN tests on four faces of Fe and Ni, work functions were 0.25 to 1.0 eV too low, and Fe's mean surface energy matched measurement; other magnets' are untested."}, "notes": ["The surface stress is rough: in our test on one face of a metal, it went from 0.8 to 1.9 N/m with the mesh and the thickness.", "The moments are sizes, for each element's outermost atoms, however deep those lie. Each is within a sphere whose radius is about 0.4 of its atom's shortest bond, so a change in that bond at the face changes the value by that alone.", "The cut leaves half of one plane on each side, and a face that ends in a whole plane can have very different values.", "The cut breaks 10.4 Ca–O (2.36 to 2.47 Å) and 6.9 Ir–O (1.93 to 1.95 Å) bonds per nm², for the two new faces together.", "The slab is bare and stoichiometric. A learned potential (PET-OMat) chose its cut and starting positions, from which r²SCAN relaxed it. A reconstruction may have been missed, and no other thickness was tried.", "The values leave out spin–orbit coupling.", "The remaining notes are on the crystal's structure and ground state.", "Without a U, r²SCAN can turn an insulating oxide or halide with moments into a metal.", "The magnetic orders were compared without spin–orbit coupling, which is strong on Ir, and can change which is lowest.", "r²SCAN can give a metal moments that are too large, or that the real one lacks, and can choose the wrong order."], "caution": "Some of these results are doubtful; see the notes after them.", "structure": {"cell": {"a": 10.926, "b": 7.276, "c": 5.285}, "sites": [["Ca", "4c", 0.0454, 0.25, 0.0398], ["Ir", "8d", 0.1386, 0.5013, 0.5593], ["O", "4c", 0.1461, 0.25, 0.4345], ["O", "4c", 0.3738, 0.25, 0.1861], ["O", "8d", 0.0237, 0.5428, 0.2731], ["O", "8d", 0.2143, 0.0653, 0.8777]], "relaxed_in": "r²SCAN", "starting_structure": "a guess, made by putting other elements into another crystal's structure, and relaxing or resizing it with learned potentials", "slab": {"atoms": 72, "thickness_A": 14.6, "surface_cell": {"a": 5.28, "b": 10.93, "gamma": 90.0}}}, "values": {"surface_energy_J_per_m2": 1.19, "work_function_eV": 4.73, "tensile_surface_stress_averaged_over_directions_N_per_m": 0.2, "outer_atoms_move_out_from_slab_middle_A": {"Ca": -0.19, "O": -0.06}, "moment_within_spheres_of_topmost_atoms_μB": {"Ir": {"least": 0.02, "greatest": 0.64}}, "their_moment_within_spheres_in_the_crystal_μB": {"Ir": 0.58}}, "ground_state": {"method": "r²SCAN", "program": "our DFT code", "energy_above_hull_meV_per_atom": 4, "magnetic_order": "antiferromagnetic"}, "notes_on_the_results": {"notes": ["Those differ slightly, which adds to the error of any difference between the runs, and can by itself fail a check.", "The slab was started in the crystal's magnetic order, and no other was tried, but the spins of some Ir atoms near a face turned over.", "The slab has a gap of 0.13 eV, at whose middle the Fermi level is taken.", "Another cut of this face gives 1.21 J/m², as the mean of its two sides.", "The remaining notes are on the crystal's structure and ground state.", "An estimate puts this formula's other structure higher. It rests on a stored DFT result in VASP's r²SCAN, shifted by a fit to the scale of our DFT code's r²SCAN. Only the shift depends on a structure that a learned potential relaxed.", "Spin–orbit coupling takes the ground state's density of states at the Fermi level from 0.28 to 0.50 per eV per atom.", "By the formula's charges, its Ir has four 5d electrons, and in an octahedron spin–orbit coupling usually leaves such an ion with no moment (J = 0). So the real crystal may well have no moments on Ir, and no order of them. In our tests K₂OsBr₆ and Ba₂YIrO₆ kept their moments even with the coupling, though both are really non-magnetic (Warzanowski et al., doi:10.1103/PhysRevB.108.125120, 2023; and Hammerath et al., arXiv:1707.06027, 2017).", "Spin–orbit coupling takes the ground state's largest spin moment from 0.58 to 0.34 μB."]}, "run_times": {"this_property": ["The learned potential PET-OMat, first guess at the structure, which DFT may not use (36 atoms): 13 s on 4 vCPUs (AMD EPYC).", "The learned potential PET-OMat, screening and relaxations of candidate slabs, 5 runs: from 2.1 min (at most 96 atoms, 1 face) to 8.8 min (at most 157 atoms, 9 faces) on 16 vCPUs (AMD EPYC), summing to 22 min.", "Our DFT code, r²SCAN relaxation in a fixed cell, 3 runs (spin-polarised, cell with vacuum): from 2.2 min (36 atoms, 35 k-points, 9 steps) to 8.1 min (72 atoms, 21 k-points, 8 steps) on 16 vCPUs (AMD EPYC), summing to 17 min.", "Our DFT code, r²SCAN single point, 8 runs (spin-polarised): from 2.1 min (36 atoms, 88 k-points, cell with vacuum) to 7.5 min (72 atoms, 55 k-points, cell with vacuum) on 16 vCPUs (AMD EPYC), summing to 37 min.", "Our DFT code, r²SCAN relaxation in a fixed cell (72 atoms, 28 k-points, spin-polarised, cell with vacuum, 7 steps): 52 min on 16 vCPUs (AMD EPYC).", "Our DFT code, r²SCAN relaxation in a fixed cell (72 atoms, 21 k-points, spin-polarised, cell with vacuum, 11 steps): 2.8 h on 32 vCPUs (AMD EPYC).", "Our DFT code, r²SCAN single point with band energies (72 atoms, 55 k-points, bands at 18 k-points, spin-polarised, cell with vacuum): 5.1 min on 16 vCPUs (AMD EPYC).", "Our DFT code, r²SCAN relaxation in a fixed cell, with its SCF unconverged (72 atoms, 21 k-points, spin-polarised, cell with vacuum): 36 min on 16 vCPUs (AMD EPYC).", "Together these used 135 vCPU-hours.", "These runs were for 5 cuts of its faces together."]}}